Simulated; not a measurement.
{"formula": "GaAl3P4", "space_group": "P-43m", "property": "a dopant's or impurity's charge states, levels and formation energy", "of": {"defect": "interstitial Pt"}, "series": ["Guests between the atoms in GaAl3P4 (P-43m)", "Pt between the atoms in different crystals"], "results": {"r²SCAN": {"method": {"name": "r²SCAN supercell at one k-point, searched from several starting structures in PBEsol, corrected for its size, and set against HSE06's band edges, with the energies of the states that are stable or nearly so from a larger supercell of 96 atoms", "program": "VASP 6.6.1 for the supercells and the alignment of the band edges, and our DFT code for the host's permittivities, gap in HSE06 and competing phases, with our own scripts for the search, the relaxations and the size correction", "known_error": "As it's run here, against 10 measured levels of interstitials (all in Si or Ge), this method was 0.08 eV off on average, or 7% of the gap (18% at worst), where guessing mid-gap is 27% off. Any that it didn't find in the gap (2) count as at its edge. That passed our mark. As it's run here, against 33 measured levels of 4d and 5d metals on a site (21 in Si or Ge), this method was 0.18 eV off on average, or 14% of the gap (35% at worst), and mostly too high, where guessing mid-gap is 26% off. Any that it didn't find in the gap (5) count as at its edge. That passed our mark. The tests of the method as it's run here weren't blind: the calculation, and our rules for which values count, were refined after results on those cases had been seen, though nothing was fitted to them. Formation energies were checked only for 8 interstitial 3d metals in Si, and were 0.43 eV (16%) from measured ones on average, and mostly too low.", "formation_energies": "They are VASP's, all shifted by under 0.01 eV, which is our DFT code's difference from it on single points at a charge of 0, each with its own elements. That is because VASP's PAW files here are lighter."}, "values": {"host_band_gap_in_HSE06_eV": 2.31, "stable_charges": [2, 1, 0], "transition_levels": [{"charges": "+2/+1", "above_valence_band_eV": 0.12, "below_conduction_band_eV": 2.18}, {"charges": "+1/0", "above_valence_band_eV": 0.57, "below_conduction_band_eV": 1.73}], "formation_energy_with_fermi_level_at_valence_band_top_eV": {"+3": 2.65, "+2": 2.08, "+1": 2.2, "0": 2.78, "-1": 5.17, "-2": 7.85}, "formation_energy_with_fermi_level_in_mid_gap_eV": 2.78, "growth_for_these_energies": {"favours_the_defect": "most", "chemical_potentials_from_elements_at_0_K_eV": {"Pt": -1.29}, "in_equilibrium_with": ["solid AlP from the Materials Project", "solid PtP₂ from the Materials Project", "solid Pt₂Al₃ from the Materials Project"]}, "unpaired_electrons": {"+2": 0, "+1": 1, "0": 0}, "capture_of_a_carrier": {"charge_before": 1, "captures": "electron", "zero_phonon_line_eV": 1.73, "relaxation_energy_eV": 0.37, "mean_phonon_energy_meV": null, "huang_rhys_factor": null, "classical_barrier_to_nonradiative_capture_eV": null, "emission_peak_if_radiative_eV": 1.37, "emission_width_at_300_K_eV": null}}, "bader_charges": {"method": "Bader's partition of r²SCAN's density in our DFT code, on VASP's structures and spins, in units of e. They are usually much smaller than formal charges.", "by_the_cell's_charge": {"+2": {"guest": -1.03, "nearest_neighbours": [{"element": "Al", "count": 2, "mean_charge": 2.21, "in_the_perfect_crystal": 2.21}, {"element": "P", "count": 3, "mean_charge": -1.28, "in_the_perfect_crystal": -1.89}]}, "+1": {"guest": -0.77, "nearest_neighbours": [{"element": "Ga", "count": 1, "mean_charge": 0.91, "in_the_perfect_crystal": 0.92}, {"element": "Al", "count": 2, "mean_charge": 2.22, "in_the_perfect_crystal": 2.21}, {"element": "P", "count": 3, "mean_charge": -1.51, "in_the_perfect_crystal": -1.89}]}, "0": {"guest": -0.99, "nearest_neighbours": [{"element": "Al", "count": 6, "mean_charge": 2.23, "in_the_perfect_crystal": 2.21}, {"element": "P", "count": 4, "mean_charge": -1.72, "in_the_perfect_crystal": -1.89}]}}}, "second_code": {"method": "Our DFT code repeated the stable states in r²SCAN as single points on VASP's structures and spins, with its own PAW files and its own energies of the elements. It then searched each for a lower electronic state, with the spin free and the atoms held. The structures, the band edges, any change in a larger supercell and any hydrogen-like estimate are taken from the first calculation, so those aren't checked.", "levels_above_valence_band": {"(+2/+1)": {"VASP_eV": 0.12, "dft_eV": 0.13, "difference_as_percent_of_the_gap": 0.3}, "(+1/0)": {"VASP_eV": 0.57, "dft_eV": 0.56, "difference_as_percent_of_the_gap": -0.6}}, "formation_energy_from_the_elements_in_mid_gap": {"VASP_eV": 1.49, "dft_eV": 1.49, "difference_as_percent": -0.2}, "search_by_charge": {"+2": "It found no state more than 0.05 eV lower.", "+1": "It found no state more than 0.05 eV lower.", "0": "It found no state more than 0.05 eV lower."}}, "g0w0": {"method": "Our DFT code ran G₀W₀ from r²SCAN, without spin–orbit coupling, on the host's own cell, with a k-mesh of 3×3×3, and on the defect's closed shells, with the supercell's 48 sites and one k-point. A closed shell's quasiparticle gives the level with the atoms held, and our own code corrects that for the cell's size, taking its charge as a point. VASP's energy of the relaxation that follows is added where an electron leaves, and subtracted where one arrives. A level that takes several electrons at once is the mean of its steps. These levels weren't converged in the cell's size or checked against measurements, and a d or f level can depend strongly on the functional from which G₀W₀ starts.", "host's_gap_eV": 2.62, "levels": {"(+2/+1)": {"r²SCAN's_level_as_percent_of_HSE06's_gap": 5, "G₀W₀'s_level_above_its_valence_band_eV": 0.21, "as_percent_of_its_gap": 8, "steps": [{"from_charge": 2, "to_charge": 1, "G₀W₀'s_level_with_the_atoms_held_eV": 0.31, "r²SCAN's_relaxation_energy_eV": 0.21, "change_in_a_larger_supercell_eV": 0.11}]}, "(+1/0)": {"r²SCAN's_level_as_percent_of_HSE06's_gap": 25, "G₀W₀'s_level_above_its_valence_band_eV": 0.57, "as_percent_of_its_gap": 22, "steps": [{"from_charge": 0, "to_charge": 1, "G₀W₀'s_level_with_the_atoms_held_eV": 0.09, "r²SCAN's_relaxation_energy_eV": 0.42, "change_in_a_larger_supercell_eV": 0.05}]}}}}, "HSE06": {"method": {"name": "HSE06 supercell at one k-point, with the atoms relaxed from where r²SCAN left them after a search in PBEsol, and corrected for its size, with r²SCAN's changes of energy in a larger supercell of 96 atoms", "program": "Our DFT code, after the semilocal runs in VASP 6.6.1, with our own scripts for the search, the relaxations and the size correction", "known_error": "As it's run here, against 9 measured levels of interstitials (all in Si or Ge), this method was 0.13 eV off on average, or 12% of the gap (28% at worst), where guessing mid-gap is 26% off. Any that it didn't find in the gap (2) count as at its edge. That missed our pass mark, since it lacked over a fifth of the levels. It gave no value for 1 more. As it's run here, against 33 measured levels of 4d and 5d metals on a site (21 in Si or Ge), this method was 0.12 eV off on average, or 10% of the gap (32% at worst), and mostly too high, where guessing mid-gap is 26% off. Any that it didn't find in the gap (6) count as at its edge. That passed our mark. The tests of the method as it's run here weren't blind: the calculation, and our rules for which values count, were refined after results on those cases had been seen, though nothing was fitted to them."}, "values": {"host_band_gap_eV": 2.31, "stable_charges": [2, 1, 0], "transition_levels": [{"charges": "+2/+1", "above_valence_band_eV": 0.07, "below_conduction_band_eV": 2.23}, {"charges": "+1/0", "above_valence_band_eV": 0.48, "below_conduction_band_eV": 1.82}], "capture_of_a_carrier": {"charge_before": 1, "captures": "electron", "zero_phonon_line_eV": 1.82, "relaxation_energy_eV": 0.41, "mean_phonon_energy_meV": null, "huang_rhys_factor": null, "classical_barrier_to_nonradiative_capture_eV": null, "emission_peak_if_radiative_eV": 1.41, "emission_width_at_300_K_eV": null}}}, "DD-RSH-CAM": {"method": {"name": "DD-RSH-CAM supercell at one k-point, with the atoms relaxed from where r²SCAN left them after a search in PBEsol, and corrected for its size, with r²SCAN's changes of energy in a larger supercell of 96 atoms", "program": "Our DFT code, after the semilocal runs in VASP 6.6.1, with our own scripts for the search, the relaxations and the size correction", "known_error": "As it's run here, against 9 measured levels of interstitials (all in Si or Ge), this method was 0.23 eV off on average, or 20% of the gap (54% at worst), and mostly too high, where guessing mid-gap is 26% off. Any that it didn't find in the gap (2) count as at its edge. That missed our pass mark, since it lacked over a fifth of the levels. It gave no value for 1 more. As it's run here, against 31 measured levels of 4d and 5d metals on a site (21 in Si or Ge), this method was 0.17 eV off on average, or 13% of the gap (32% at worst), and mostly too high, where guessing mid-gap is 25% off. Any that it didn't find in the gap (6) count as at its edge. That passed our mark. It gave no value for 2 more. The tests of the method as it's run here weren't blind: the calculation, and our rules for which values count, were refined after results on those cases had been seen, though nothing was fitted to them."}, "values": {"host_band_gap_eV": 2.46, "stable_charges": [2, 1, 0], "transition_levels": [{"charges": "+2/+1", "above_valence_band_eV": 0.15, "below_conduction_band_eV": 2.31}, {"charges": "+1/0", "above_valence_band_eV": 0.56, "below_conduction_band_eV": 1.9}], "capture_of_a_carrier": {"charge_before": 1, "captures": "electron", "zero_phonon_line_eV": 1.9, "relaxation_energy_eV": 0.41, "mean_phonon_energy_meV": null, "huang_rhys_factor": null, "classical_barrier_to_nonradiative_capture_eV": null, "emission_peak_if_radiative_eV": 1.49, "emission_width_at_300_K_eV": null}}}}, "agreement": "The functionals r²SCAN, HSE06 and DD-RSH-CAM agree that this defect can turn positive (a donor level), and that it is stable at a charge of +2, +1 and 0. A level counts here however deep it is, and needn't dope the crystal. Of the levels that can be compared, (+1/0) differs most: r²SCAN, HSE06 and DD-RSH-CAM put it 25%, 21% and 23% of the way up their gaps, and differ by 4% of the gap. These results aren't independent: the hybrids start from r²SCAN's structures and spins, or from each other's, and try no other charge, and r²SCAN takes HSE06's band edges.", "formation_energy_from_the_elements_in_mid_gap": {"about": "The guest comes from its element at 0 K, and any atom that it replaces returns to its own, so no compound limits their chemical potentials. The Fermi level is in the middle of HSE06's gap, and each method has its own lowest charge there. The elements have r²SCAN's structures and magnetic orders in each method, but for weak moments and moves worth under 0.05 eV, and any change that r²SCAN found in a larger supercell is added in each. Unless it's noted otherwise, the r²SCAN and rev-vdW-DF2 values are VASP's, shifted by our DFT code's difference from it on single points in r²SCAN. The HSE06 value comes from the same code and supercells as its levels, with no dispersion forces. The rev-vdW-DF2 value comes from single points in VASP on r²SCAN's structures and spins, at each charge within 0.5 eV of the lowest in r²SCAN. HSE06's and rev-vdW-DF2's formation energies haven't been checked against measurements. HSE06's value rests on elemental Pt, and a hybrid is poorly suited to a metal with partly filled d bands.", "r²SCAN": {"program": "VASP, shifted towards our DFT code", "charge": 0, "energy_eV": 1.49}, "HSE06": {"program": "our DFT code", "charge": 0, "energy_eV": 1.21, "by_charge_with_fermi_level_at_valence_band_top_eV": {"+2": 0.65, "+1": 0.73, "0": 1.21}}, "rev-vdW-DF2": {"program": "VASP, shifted towards our DFT code", "charge": 0, "energy_eV": 1.51}, "agreement": {"on_the_sign": "they agree", "spread_eV": 0.3, "spread_as_percent_of_the_mean_size": 21}}, "explaining_quantities": {"about": "These are for the first supercell, and the charges that came out stable, except those whose energy is only an estimate. Each functional relaxes from the last one's structure, and stops once it's predicted to gain under 8 meV more (16 in r²SCAN, after its first step), so distances may be a few hundredths of an Å off its own minimum, or still the last one's. One k-point can split bonds that should be equal, by as much as 6% for a soft centre in a narrow gap, and so a splitting of that size doesn't show a real distortion. A guest's move off its site may be false too. Orbitals are Kohn–Sham ones at the supercell's one k-point, which misses the band edges, and count from that functional's own valence-band top with no correction for the cell's charge, so they aren't transition levels. The nearest atoms needn't all be bonded.", "host_band_edges_on_r²SCAN's_structure_with_the_mean_potentials_aligned": {"r²SCAN": {"valence_band_top_eV": 0.0, "conduction_band_bottom_eV": 1.94}, "HSE06": {"valence_band_top_eV": -0.29, "conduction_band_bottom_eV": 2.02}}, "host_static_permittivity_in_r²SCAN_principal_values": [10.0, 10.0, 10.0], "r²SCAN": {"moments_and_shares": "within VASP's atomic spheres", "by_charge": {"+2": {"nearest_atoms_Å": {"P": [2.17, 2.48, 2.52], "Al": [2.43, 2.47]}, "largest_move_of_a_host_atom_Å": 0.43, "the_cell's_moment_μB": 0, "highest_filled_orbital": {"eV": -0.38, "percent_on_the_guest": 20}, "lowest_empty_orbital": {"eV": 0.34, "percent_on_the_guest": 33}}, "+1": {"nearest_atoms_Å": {"P": [2.25, 2.43, 2.5], "Ga": [2.43], "Al": [2.49, 2.7]}, "largest_move_of_a_host_atom_Å": 0.36, "the_cell's_moment_μB": 1, "moment_on_the_guest_μB": 0.2, "highest_filled_orbital": {"eV": -0.01, "percent_on_the_guest": 31}, "lowest_empty_orbital": {"eV": 0.66, "percent_on_the_guest": 36}}, "0": {"no_atom_moved_in_this_functional": true, "nearest_atoms_Å": {"P": [2.49, 2.5, 2.51, 2.51], "Al": [2.71, 2.71, 2.73, 2.73, 2.74, 2.74]}, "largest_move_of_a_host_atom_Å": 0.14, "the_cell's_moment_μB": 0, "highest_filled_orbital": {"eV": 0.05, "percent_on_the_guest": 36}, "lowest_empty_orbital": {"eV": 1.99, "percent_on_the_guest": 25}}}}, "HSE06": {"moments_and_shares": "Hirshfeld's and Voronoi's, in our DFT code", "by_charge": {"+2": {"nearest_atoms_Å": {"P": [2.16, 2.48, 2.51], "Al": [2.44, 2.47]}, "largest_move_of_a_host_atom_Å": 0.42, "the_cell's_moment_μB": 0, "highest_filled_orbital": {"eV": -0.41, "percent_on_the_guest": 9}, "lowest_empty_orbital": {"eV": 0.83, "percent_on_the_guest": 18}}, "+1": {"nearest_atoms_Å": {"P": [2.24, 2.42, 2.51], "Ga": [2.43], "Al": [2.49, 2.71]}, "largest_move_of_a_host_atom_Å": 0.36, "the_cell's_moment_μB": 1, "moment_on_the_guest_μB": 0.21, "highest_filled_orbital": {"eV": -0.02, "percent_on_the_guest": 15}, "lowest_empty_orbital": {"eV": 1.12, "percent_on_the_guest": 18}}, "0": {"no_atom_moved_in_this_functional": true, "nearest_atoms_Å": {"P": [2.49, 2.5, 2.51, 2.51], "Al": [2.71, 2.71, 2.73, 2.73, 2.74, 2.74]}, "largest_move_of_a_host_atom_Å": 0.14, "the_cell's_moment_μB": 0, "highest_filled_orbital": {"eV": 0.0, "percent_on_the_guest": 18}, "lowest_empty_orbital": {"eV": 2.48, "percent_on_the_guest": 10}}}}, "DD-RSH-CAM": {"moments_and_shares": "Hirshfeld's and Voronoi's, in our DFT code", "by_charge": {"+2": {"nearest_atoms_Å": {"P": [2.16, 2.47, 2.51], "Al": [2.44, 2.47]}, "largest_move_of_a_host_atom_Å": 0.42, "the_cell's_moment_μB": 0, "highest_filled_orbital": {"eV": -0.42, "percent_on_the_guest": 8}, "lowest_empty_orbital": {"eV": 1.02, "percent_on_the_guest": 17}}, "+1": {"nearest_atoms_Å": {"P": [2.24, 2.42, 2.51], "Ga": [2.43], "Al": [2.49, 2.71]}, "largest_move_of_a_host_atom_Å": 0.35, "the_cell's_moment_μB": 1, "moment_on_the_guest_μB": 0.22, "highest_filled_orbital": {"eV": -0.06, "percent_on_the_guest": 13}, "lowest_empty_orbital": {"eV": 1.31, "percent_on_the_guest": 18}}, "0": {"nearest_atoms_Å": {"P": [2.48, 2.48, 2.5, 2.5], "Al": [2.71, 2.72, 2.73, 2.73, 2.75, 2.75]}, "largest_move_of_a_host_atom_Å": 0.14, "the_cell's_moment_μB": 0, "highest_filled_orbital": {"eV": -0.04, "percent_on_the_guest": 16}, "lowest_empty_orbital": {"eV": 2.73, "percent_on_the_guest": 9}}}}}, "structure": {"host": {"relaxed_in": "r²SCAN", "relaxed_by": "our DFT code", "cell": {"a": 5.473}, "sites": [["Ga", "1a", 0, 0, 0], ["Al", "3c", 0, 0.5, 0.5], ["P", "4e", 0.2502, 0.2502, 0.2502]], "starting_structure": "an ordered model of a disordered alloy, made by putting other elements into a structure from the Materials Project or the Crystallography Open Database and relaxing it with the learned potential PET-OMat"}, "defect_in_r²SCAN": {"supercell_vectors_Å": [[-5.473, -5.473, 5.473], [-5.473, 5.473, 5.473], [-5.473, 0.0, -10.945]], "the_16_nearest_atoms_from_the_guest_by_charge_Å": {"+2": [["P", -1.91, -0.65, -0.79], ["Al", 0.08, -2.3, 0.77], ["Al", 0.03, 0.79, -2.34], ["P", 1.28, -0.62, 2.03], ["P", 1.25, 2.07, -0.7], ["Al", 2.73, 0.68, 0.63], ["Al", -3.04, 0.77, 0.71], ["P", -1.53, 2.05, 2.0], ["Al", -0.15, 0.71, 3.39], ["Al", -0.16, 3.43, 0.65], ["P", 1.29, -3.52, -0.78], ["P", 1.27, -0.72, -3.55], ["Ga", 2.59, -2.05, -2.1], ["P", 3.99, -0.71, -0.75], ["P", -1.5, -3.49, 1.99], ["Ga", -2.95, -2.2, -2.26]], "+1": [["P", -1.95, -0.55, -0.99], ["Ga", -0.12, -2.32, 0.71], ["P", 1.17, -0.62, 2.03], ["Al", -0.24, 0.76, -2.36], ["P", 1.07, 2.11, -0.8], ["Al", 2.55, 0.7, 0.56], ["Al", -3.12, 0.76, 0.58], ["P", -1.69, 2.08, 1.94], ["Al", -0.31, 0.72, 3.32], ["Ga", -0.32, 3.47, 0.58], ["P", 1.13, -3.5, -0.84], ["Al", 2.42, -2.02, -2.16], ["P", 1.09, -0.69, -3.61], ["P", 3.83, -0.69, -0.81], ["P", -1.68, -3.48, 1.94], ["Al", -3.09, -2.13, -2.29]], "0": [["P", 1.43, -1.43, 1.45], ["P", 1.42, 1.46, -1.44], ["P", -1.47, -1.43, -1.45], ["P", -1.46, 1.45, 1.44], ["Al", 2.71, 0.03, 0.02], ["Al", -0.02, -2.71, 0.0], ["Al", -0.03, 0.03, -2.73], ["Al", 0.0, 0.03, 2.73], ["Al", -0.02, 2.74, 0.0], ["Al", -2.74, 0.03, -0.02], ["P", 4.09, -1.33, -1.34], ["P", 1.34, -1.33, -4.1], ["P", 1.33, -4.1, -1.35], ["P", -1.37, -1.33, 4.1], ["P", 4.08, 1.39, 1.37], ["P", -1.37, -4.1, 1.35]]}}}, "notes": {"on all the methods": ["Charges from +4 to −2 were calculated, in a supercell of 48 atoms whose images lie 9.5 Å apart. There, at one mean-value k-point, away from Γ, VASP relaxed 200 defect structures with PBEsol, and then, with r²SCAN, the best at each charge that the defect held. A relaxation stops, often at its first step in the second functional, once it is predicted to gain under 4 meV more in the first or 8 meV in the second (16 after its first step), and that gain is counted. One that runs out of steps may have up to 50 meV left. The size correction (after Kumagai and Oba) uses a static permittivity of 10.0. Of the structures in PBEsol, 144 began from random places, at charges of +3, +2, +1, 0, −1 and −2, and one of these came to no usable end. An earlier best structure at each such charge was also relaxed further in PBEsol, towards a tolerance of 0.2 meV. Where PBEsol left other forms near the best there, the lowest few were relaxed in r²SCAN too. Last, five in PBEsol began from the best structure of a nearby charge. That stage, with its finds carried to nearby charges, lowered the first supercell's own state by 0.23 eV at +2 and 0.17 eV at +1. Since the first supercell's size can decide between close structures, one more of them, at a charge of 0, was relaxed in r²SCAN in a larger one too. No clearly lower state came of that.", "Only its likeliest places and some random ones were calculated, so a lower one may have been missed.", "A guest that takes a host atom's site, and leaves that atom between the others, can count as this defect too, but the search often misses such forms. The values aren't compared with those of the two as separate defects, which may cost less.", "Only the nearest neighbours are listed, so longer bonds may be left out.", "Every value leaves out spin–orbit coupling, which in r²SCAN narrows the host's gap by 0.02 eV (1%). It is strong in the 5d shell of Pt, so any level or spin that involves that shell is less sure.", "The host was relaxed with its symmetry kept. On a coarser k-mesh that both codes took, VASP's gap with the supercell's PAW files differs from our DFT code's in HSE06 by +0.003 eV (+0.1%), and in DD-RSH-CAM by +0.009 eV (+0.4%).", "DD-RSH-CAM's share of exact exchange comes from the electronic permittivity in r²SCAN, and wasn't made self-consistent. Fitted to the screening in the random-phase approximation on r²SCAN's bands, its inverse range is 1.24 Å⁻¹.", "The search can still miss a lower structure. In 91 settled defects of a random sample, twelve further random starting structures at each charge that they held lowered the least energy at some Fermi level by over 0.1 eV in 11, in r²SCAN's first supercell. The median of those falls was 0.4 eV (17% of the gap), and the largest 1.9 eV. Counting unstable charges too, 27 of 424 states fell by over 0.1 eV. This record's search had one more round than was tested there, and how often that still misses a structure wasn't measured.", "At a charge of +2 and +1, the search's last stage replaced its earlier state, for a gain of under 0.5 eV. That earlier state could still be the lower in a larger supercell or a hybrid.", "To scale any error here, 0.1 eV is 4.3% of this crystal's gap in HSE06. The tests and other runs of ours that the methods' notes cite mostly used earlier builds of the programs."], "on r²SCAN": ["Aligned by the mean electrostatic potential, HSE06's valence-band top lies 0.29 eV below r²SCAN's, and its conduction-band bottom 0.08 eV above r²SCAN's, whose gap is 1.94 eV with the supercell's settings. Unless it is said below, a deep level stays put while those edges move, so its depth changes by that edge's shift.", "With r²SCAN, VASP also relaxed the states that are stable or nearly so in a larger supercell, of 96 atoms whose images lie 13.4 Å apart, and corrected them likewise. That changed their energies by −0.14 eV at +2, −0.03 eV at +1, +0.02 eV at 0 and 0.00 eV at −1. The results include those changes, while the structures and the relaxation that follows a capture are the first cell's. Any other charge takes the change of the nearest one that was repeated. Counting from the valence-band top, the first cell alone gave (+2/+1) at 0.02 eV; (+1/0) at 0.52 eV. A still larger cell might move (+2/+1) by up to as much again, either way.", "No negative state was found to be stable in the gap (though the crossing (0/−1) lies only 0.09 eV inside the conduction band).", "At a charge of +2, it has 3 P at 2.17 to 2.52 Å and 2 Al at 2.43 to 2.47 Å. At a charge of +1, with one unpaired electron and 68% of the atoms' spin on one P and one Pt, it has 3 P at 2.25 to 2.50 Å, 1 Ga at 2.43 Å and 2 Al at 2.49 to 2.70 Å. At a charge of 0, it has 4 P at 2.50 Å and 6 Al at 2.71 to 2.74 Å.", "These energies put the crystal 3 meV per atom above its competing phases of other formulas, which is within the functional's error, so it is taken as level with them, which narrows the chemical potentials' range or fixes them. From its element at 0 K, whatever else that would form, it costs 1.29 eV less.", "At a charge of +1 the defect can capture an electron from the conduction-band bottom, which frees 1.73 eV. The atoms then rearrange, by 44.4 amu^½ Å in mass-weighted distance, and give 0.37 eV to phonons, so the emission peaks at 1.37 eV. Of that relaxation, 0.05 eV is the correction for the cell's size, mostly for the ions' polarisation beyond it. The motion and its forces are only those within the cell. An atom moves by 1.5 Å or more, even to the nearest copy of the final structure. Any error in HSE06's gap passes into these energies. So this capture's relaxation probably includes a step from one well to another, which one pair of parabolas doesn't describe, and no phonon energy, Huang–Rhys factor, barrier or width is given. This isn't the light of a transition within Pt's own d or f shells, which wasn't calculated. In our tests of an earlier version of this method in GaN, emission peaks were 0.15 to 0.9 eV too low, or 4 to 26% of its gap.", "Where Pt has a partly filled d or f shell, its levels are less sure, since r²SCAN misplaces such a shell. That near the valence-band top, and at so high a charge, (+2/+1) may not lie in the gap at all, given the error of the correction for the cell's size.", "With the Fermi level at the valence-band top, the formation energy is 3.40 eV at a charge of +4. By these runs that charge is never stable, and in a larger cell the defect may not keep it.", "At a charge of +3, −1 and −2, where it isn't stable, the last carriers may be the band's own, which only so small a cell holds near the defect. The size correction reaches 2.2 eV in the first supercell, so the energy at a charge of +3 is less sure. The level (+2/+1) lies inside r²SCAN's own valence band, and would leave the gap if it moved with that edge to HSE06's.", "The chemical potentials rest on energies at 0 K in r²SCAN, by our DFT code, of the elements, the host and any competing phases, each relaxed within its symmetry and searched for lower magnetic states in small cells. Those phases were picked from lists of known and predicted crystals by earlier calculations and learned potentials' estimates, so one may have been missed. Unmeasured cells that seem to be only the host with a little of the guest weren't counted."], "on HSE06": ["Our DFT code then relaxed the perfect cell and eight of the defect's structures in HSE06, on the same lattice. The perfect cell's atoms hardly moved. The valence-band top and the gap of 2.31 eV are HSE06's by our DFT code for the crystal's own cell, whose atoms were relaxed likewise, but on a k-mesh and with its symmetry kept. That hardly changed the gap.", "At each structure's end our DFT code searched for a lower electronic state, with the net spin free. The atoms were held in that search, so it can miss a state that is lower only once they have moved. For the states that count it found none more than 0.03 eV lower.", "With r²SCAN, VASP also relaxed the states that are stable or nearly so in a larger supercell, of 96 atoms whose images lie 13.4 Å apart, and corrected them likewise. That changed their energies by −0.14 eV at +2, −0.03 eV at +1, +0.02 eV at 0 and 0.00 eV at −1. HSE06 wasn't run in that cell, and its energies at those charges are given the same changes. A still larger cell might move a level by up to as much again, either way. Any other charge takes the change of the nearest one that was repeated.", "As the Fermi level rises through the gap, the defect's charge goes from +2 to +1, then 0. (+2/+1) lies 0.07 eV above the valence-band top and 2.23 eV below the conduction-band bottom. (+1/0) lies 0.48 eV above the valence-band top and 1.82 eV below the conduction-band bottom. No negative state was found to be stable in the gap (though the crossing (0/−1) lies only 0.11 eV inside the conduction band).", "Counting from the valence-band top, the study from r²SCAN's energies, in the same gap, has (+2/+1) at 0.12 eV; (+1/0) at 0.57 eV.", "At a charge of +2, it has 3 P at 2.16 to 2.51 Å and 2 Al at 2.44 to 2.47 Å. At a charge of +1, with one unpaired electron and 59% of the atoms' spin on one P and one Pt, it has 3 P at 2.24 to 2.51 Å, 1 Ga at 2.43 Å and 2 Al at 2.49 to 2.71 Å. At a charge of 0, it has 4 P at 2.50 Å and 6 Al at 2.71 to 2.74 Å.", "The defect's own relaxation in HSE06 gained 0.02 eV at +4, 0.01 eV at +3, 0.01 eV at +2, 0.01 eV at +1, 0.00 eV at 0, 0.00 eV at −1 and 0.00 eV at −2.", "At a charge of +1 the defect can capture an electron from the conduction-band bottom, which frees 1.82 eV. The atoms then rearrange, by 44.4 amu^½ Å in mass-weighted distance, and give 0.41 eV to phonons, so the emission peaks at 1.41 eV. Of that relaxation, 0.05 eV is the correction for the cell's size, mostly for the ions' polarisation beyond it. The motion and its forces are only those within the cell. An atom moves by 1.5 Å or more, even to the nearest copy of the final structure. Any error in HSE06's gap passes into these energies. So this capture's relaxation probably includes a step from one well to another, which one pair of parabolas doesn't describe, and no phonon energy, Huang–Rhys factor, barrier or width is given. This isn't the light of a transition within Pt's own d or f shells, which wasn't calculated. This hybrid's light, as it's calculated here, wasn't checked against measurement.", "Where Pt has a partly filled d or f shell, its levels are less sure, since its starting structures and spins come from semilocal functionals, and a hybrid too can misplace such a shell. That near the valence-band top, and at so high a charge, (+2/+1) may not lie in the gap at all, given the error of the correction for the cell's size.", "The search can miss holes that are trapped on separate anions, and the hybrid was given a further start for them only where its notes say so, on one choice of atoms. So a state with several holes may lie lower than any here, by some tenths of an eV or more, which would move or add levels on the valence band's side."], "on DD-RSH-CAM": ["Our DFT code then relaxed the perfect cell and eight of the defect's structures in DD-RSH-CAM, on the same lattice. The perfect cell's atoms moved by up to 0.01 Å, which gained 0.01 eV, and the defect's structures were given the same moves beforehand. The valence-band top and the gap of 2.46 eV are DD-RSH-CAM's by our DFT code for the crystal's own cell, whose atoms were relaxed likewise, but on a k-mesh and with its symmetry kept. That widened the gap by 0.01 eV. DD-RSH-CAM's share of exact exchange falls from 100% at short range to 13% at long range, which is the inverse of the crystal's electronic permittivity, and is half way between at 0.4 Å.", "At each structure's end our DFT code searched for a lower electronic state, with the net spin free. The atoms were held in that search, so it can miss a state that is lower only once they have moved. For the states that count it found none more than 0.03 eV lower.", "With r²SCAN, VASP also relaxed the states that are stable or nearly so in a larger supercell, of 96 atoms whose images lie 13.4 Å apart, and corrected them likewise. That changed their energies by −0.14 eV at +2, −0.03 eV at +1, +0.02 eV at 0 and 0.00 eV at −1. DD-RSH-CAM wasn't run in that cell, and its energies at those charges are given the same changes. A still larger cell might move a level by up to as much again, either way. Any other charge takes the change of the nearest one that was repeated.", "As the Fermi level rises through the gap, the defect's charge goes from +2 to +1, then 0. (+2/+1) lies 0.15 eV above the valence-band top and 2.31 eV below the conduction-band bottom. (+1/0) lies 0.56 eV above the valence-band top and 1.90 eV below the conduction-band bottom. No negative state was found to be stable in the gap (though the crossing (0/−1) lies only 0.09 eV inside the conduction band).", "Counting from the valence-band top, the study from r²SCAN's energies, in HSE06's gap of 2.3 eV, has (+2/+1) at 0.12 eV; (+1/0) at 0.57 eV. That puts (+2/+1) 2.18 eV and (+1/0) 1.73 eV below HSE06's conduction-band bottom.", "At a charge of +2, it has 3 P at 2.16 to 2.51 Å and 2 Al at 2.44 to 2.47 Å. At a charge of +1, with one unpaired electron and 59% of the atoms' spin on one P and one Pt, it has 3 P at 2.24 to 2.51 Å, 1 Ga at 2.43 Å and 2 Al at 2.49 to 2.71 Å. At a charge of 0, it has 4 P at 2.49 Å and 6 Al at 2.71 to 2.75 Å.", "The defect's own relaxation in DD-RSH-CAM gained 0.02 eV at +4, 0.02 eV at +3, 0.01 eV at +2, 0.01 eV at +1, 0.00 eV at 0, 0.01 eV at −1 and 0.01 eV at −2.", "At a charge of +1 the defect can capture an electron from the conduction-band bottom, which frees 1.90 eV. The atoms then rearrange, by 44.4 amu^½ Å in mass-weighted distance, and give 0.41 eV to phonons, so the emission peaks at 1.49 eV. Of that relaxation, 0.05 eV is the correction for the cell's size, mostly for the ions' polarisation beyond it. The motion and its forces are only those within the cell. An atom moves by 1.5 Å or more, even to the nearest copy of the final structure. Any error in DD-RSH-CAM's gap passes into these energies. So this capture's relaxation probably includes a step from one well to another, which one pair of parabolas doesn't describe, and no phonon energy, Huang–Rhys factor, barrier or width is given. This isn't the light of a transition within Pt's own d or f shells, which wasn't calculated. This hybrid's light, as it's calculated here, wasn't checked against measurement.", "Where Pt has a partly filled d or f shell, its levels are less sure, since its starting structures and spins come from semilocal functionals, and a hybrid too can misplace such a shell. That near the valence-band top, and at so high a charge, (+2/+1) may not lie in the gap at all, given the error of the correction for the cell's size.", "The search can miss holes that are trapped on separate anions, and the hybrid was given a further start for them only where its notes say so, on one choice of atoms. So a state with several holes may lie lower than any here, by some tenths of an eV or more, which would move or add levels on the valence band's side."]}, "run_times": ["HSE06 single point, with a search for lower states, in our DFT code, 2 runs (48 to 49 atoms): 77 to 214 s each on 8 vCPUs (Intel Xeon).", "HSE06 relaxation, with a search for lower states, in our DFT code, 10 runs (48 to 49 atoms): 49 to 295 s each on 8 vCPUs (AMD EPYC, Intel Xeon).", "HSE06 band edges of the host in our DFT code, 2 runs (8 atoms): 7 to 10 s each on 16 vCPUs (AMD EPYC, Intel Xeon).", "HSE06 relaxation of the host's own cell in our DFT code (8 atoms): 13 s on 8 vCPUs (AMD EPYC).", "DD-RSH-CAM single point, with a search for lower states, in our DFT code, 2 runs (48 to 49 atoms): 57 to 113 s each on 8 vCPUs (AMD EPYC, Intel Xeon).", "DD-RSH-CAM relaxation, with a search for lower states, in our DFT code, 10 runs (48 to 49 atoms): 48 to 535 s each on 8 vCPUs (AMD EPYC, Intel Xeon).", "DD-RSH-CAM band edges of the host in our DFT code, 2 runs (8 atoms): 14 to 15 s each on 16 vCPUs (Intel Xeon).", "DD-RSH-CAM relaxation of the host's own cell in our DFT code (8 atoms): 17 s on 8 vCPUs (AMD EPYC).", "HSE06 single point of a reference in our DFT code (1 atoms): 9 s on 8 vCPUs (AMD EPYC).", "r²SCAN single point, with a search for lower states, in our DFT code, 4 runs (48 to 49 atoms): 42 to 125 s each on 8 vCPUs (AMD EPYC, Intel Xeon).", "r²SCAN single point of a reference in our DFT code (1 atoms): 3 s on 8 vCPUs (AMD EPYC).", "G₀W₀ of the host in our DFT code (8 atoms): 9 s on 16 vCPUs (AMD EPYC).", "G₀W₀ of a doped supercell in our DFT code, 2 runs (49 atoms): 29 to 48 s each on 16 vCPUs (AMD EPYC, Intel Xeon)."]}